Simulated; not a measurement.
{"formula": "Cd2ZnSe2S", "space_group": "Cmc2_1", "property": "point defect", "of": {"defect": "In on Cd's site"}, "method": {"name": "DD-RSH-CAM supercell at one k-point, with the atoms held where r²SCAN+rVV10 left them after a search in PBEsol, and corrected for its size", "program": "VASP 6.6.1, with our DFT code for the band gap and the permittivities, and pydefect 0.10.1 for the correction", "known_error": "Seventeen donors' levels were 0.19 eV from measured ones on average, but the six deeper than 0.1 eV were 0.4 off and the worst 1.7."}, "notes": ["Charges from +1 to −1 were calculated, in a supercell of 48 atoms whose images lie 9.8 Å apart. There, at one mean-value k-point, away from Γ, VASP relaxed eleven defect structures with PBEsol, and then, with r²SCAN+rVV10, the best at each charge that the defect held. A relaxation stops, often at its first step in the second functional, once it is predicted to gain under 4 meV more in the first or 8 meV in the second, and that gain is counted. One that runs out of steps may have up to 50 meV left. The size correction (after Kumagai and Oba) uses a static permittivity of 9.2 to 9.8 by axis.", "Only the nearest neighbours are listed, so longer bonds may be left out.", "A shallow level's depth isn't the hybrid's own, since the model takes its mass and permittivity from the study in r²SCAN.", "The remaining notes are on the crystal's structure and ground state.", "The gap in r²SCAN+rVV10 is typically 20 to 30% too narrow, by our tests."], "structure": {"cell": {"a": 12.505, "b": 7.166, "c": 6.708}, "sites": [["Cd", "8b", 0.1588, 0.1754, 0], ["Zn", "4a", 0, 0.3515, 0.4833], ["Se", "8b", 0.1557, 0.1793, 0.6059], ["S", "4a", 0, 0.3563, 0.1348]], "relaxed_in": "r²SCAN+rVV10", "starting_structure": "a calculated one from the Alexandria database"}, "values": {"host_band_gap_eV": 2.58, "stable_charges": [1, 0], "transition_levels": [{"charges": "+1/0", "above_valence_band_eV": 2.56, "below_conduction_band_eV": 0.02, "kind": "shallow donor"}]}, "ground_state": {"method": "r²SCAN+rVV10", "program": "our DFT code", "energy_above_hull_meV_per_atom": 22, "magnetic_order": "none"}, "notes_on_the_results": {"notes": ["VASP then ran DD-RSH-CAM on three of the defect's structures and on the perfect cell, with the atoms held. Those are the states that were stable in r²SCAN or might become so, and the hybrid hasn't tested any other charge. The valence-band top is the perfect cell's highest level, moved by r²SCAN's step from its k-point to the true top, and the gap of 2.6 eV is DD-RSH-CAM's by our DFT code. DD-RSH-CAM's share of exact exchange falls from 100% at short range to 16% at long range, which is the inverse of the crystal's electronic permittivity, and is half way between at 0.4 Å.", "As the Fermi level rises through the gap, the defect's charge goes from +1 to 0. (+1/0) is shallow: no deeper state of its electron was found, and a hydrogen-like model with a calculated band mass of 0.14 free-electron masses binds it by roughly 0.021 eV. No negative state was found to be stable in the gap (though the crossing (+1/−1) lies only 0.28 eV inside the conduction band).", "Counting from the valence-band top, the study from r²SCAN+rVV10's energies, in HSE06's gap of 2.0 eV, has (+1/0) shallow, about 0.021 eV from the conduction-band bottom by a hydrogen-like model.", "At a charge of +1, it has 1 S at 2.49 Å and 3 Se at 2.58 Å, where Cd had 1 S at 2.54 Å and 3 Se at 2.64 Å."]}, "run_times": {"this_property": ["Our DFT code, r²SCAN DFPT permittivity and Born charges with their ground state (12 atoms, 96 k-points, further k-points of its own for the field's response): 3.4 min on 4 vCPUs (Intel Xeon 6975P-C).", "Our DFT code, RPA@r²SCAN dielectric matrix at one q-point with its ground state (12 atoms, 4 k-points, 1,254 empty bands, 150 eV screening cutoff): 63 s on 16 vCPUs (AMD EPYC).", "Our DFT code, DD-RSH-CAM single point (12 atoms, 64 k-points): 3.2 min on 16 vCPUs (AMD EPYC).", "Our DFT code, r²SCAN single point, 2 runs (12 atoms): 9 s (36 k-points) and 20 s (128 k-points) on 4 vCPUs (AMD EPYC).", "Our DFT code, r²SCAN single point with band energies, 3 runs (12 atoms, 36 k-points): from 10 s (bands at 4 k-points) to 27 s (bands at 57 k-points) on 4 vCPUs (AMD EPYC), summing to 47 s.", "Our DFT code, HSE06 single point (12 atoms, 36 k-points): 69 s on 16 vCPUs (AMD EPYC).", "Our DFT code, r²SCAN single point with band energies (12 atoms, 64 k-points, bands at 4 k-points): 20 s on 4 vCPUs (AMD EPYC).", "Our DFT code, r²SCAN DFPT Γ-point phonons, permittivity and Born charges with their ground state (12 atoms, 72 k-points, 6×6×6 k-mesh for the density and further k-points of its own for the field's response): 2.7 min on 16 vCPUs (AMD EPYC).", "pydefect, finite-size charge corrections, 18 runs: 2 to 4 s each on 4 vCPUs, summing to 44 s.", "Its runs, timed or not, include those on the perfect crystal, and the semilocal search for the defect's structures."]}}